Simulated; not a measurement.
{"formula": "Cd2Sn2Sb3P", "space_group": "C2", "property": "electric field gradients and quadrupole couplings", "method": {"name": "r²SCAN+rVV10", "program": "dft", "known_error": "In our tests on 74 crystals, 83 quadrupole couplings of various elements lay typically 10% from the measured ones, and within 25% four times in five, though small ones can be far off."}, "notes": ["The gradients are for atoms at rest. Vzz is the tensor's principal value of largest size. A coupling is the size of eQVzz/h, for the isotope's tabulated quadrupole moment Q (Stone, IAEA, INDC(NDS)-0833, 2021). A site's number counts its element's sites in the structure's order.", "Spin–orbit coupling is left out, which can move the gradients at and beside Sn and Sb. In our tests it moved some heavy elements' by next to nothing, and Bi's in Bi₂Se₃ by over half."], "caution": "Some of these results are doubtful; see the notes after them.", "structure": {"cell": {"a": 13.969, "b": 6.405, "c": 6.342, "beta": 116.16}, "sites": [["Cd", "4c", 0.1146, 0, 0.8412], ["Sn", "4c", 0.121, 0.4641, 0.3846], ["Sb", "2a", 0, 0.7269, 0], ["Sb", "4c", 0.2497, 0.7255, 0.7581], ["P", "2b", 0, 0.2409, 0.5]], "relaxed_in": "r²SCAN+rVV10", "starting_structure": "a calculated one from the Open Quantum Materials Database"}, "values": {"sites": {"Cd": {"Vzz_1e21_V_per_m2": -4.72, "asymmetry": 0.52}, "Sn": {"Vzz_1e21_V_per_m2": -2.17, "asymmetry": 0.62}, "Sb1": {"Vzz_1e21_V_per_m2": -25.5, "asymmetry": 0.62, "Vzz_axis": "at 88° to its shortest bond (to Sn)", "isotope": "121Sb", "quadrupole_coupling_size_MHz": 335, "highest_NQR_line_MHz": 94.5}, "Sb2": {"Vzz_1e21_V_per_m2": -25.2, "asymmetry": 0.69, "Vzz_axis": "at 35° to its shortest bond (to Cd)", "isotope": "121Sb", "quadrupole_coupling_size_MHz": 331, "highest_NQR_line_MHz": 92.1}, "P": {"Vzz_1e21_V_per_m2": -5.67, "asymmetry": 0.82}}}, "ground_state": {"method": "r²SCAN+rVV10", "program": "dft", "energy_above_hull_meV_per_atom": 17, "magnetic_order": "none"}, "notes_on_the_results": {"notes": ["By Löwdin's projections, Sb1's p orbital along the axis of Vzz holds 1.56 electrons, and the two across it 1.15 each on average; Sb2's p orbital along the axis of Vzz holds 1.57 electrons, and the two across it 1.14 each on average. These counts move charge from anions to cations, so they compare only between sites with like neighbours, and to about 0.03 electron. They can explain a change of tens of percent in a gradient, but no smaller one.", "Where the asymmetry is near 1, Vzz's sign and axis say little.", "The remaining notes are on the crystal's structure and ground state.", "In r²SCAN+rVV10, a gap as narrow as this crystal's is often half the real one, or less."]}, "run_times": {"this_property": ["r²SCAN+rVV10 single point with electric field gradients, 2 runs (8 atoms): 28 s (720 k-points) and 46 s (1,600 k-points) on 16 vCPUs (AMD EPYC).", "r²SCAN+rVV10 single point (8 atoms, 360 k-points): 16 s on 16 vCPUs (AMD EPYC).", "Together these used 24 vCPU-minutes."]}}